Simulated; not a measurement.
{"property": "migration barrier of a dopant or an impurity", "host": "Y3Al5O12", "host_structure": "garnet", "guest": "As", "defect": "interstitial As", "charge": 3, "unpaired_electrons": 0, "choice_of_charge": "A rough first look in r²SCAN tried the charges +5, +3, +1 and −1. This one was taken as the lowest of those over part of the gap. It needn't be the stable one at a given Fermi level.", "definition": "The highest point of the lowest path that was found on which the guest can travel without end in at least one direction, counted from the defect's lowest form (a form is a relaxed local minimum), at a fixed charge and spin. As for diffusion in equilibrium, the path needn't pass through that form, though a guest that starts there has to get out of it first. The guest may take a host atom's site while that atom stays beside it (within 3.3 Å for the lowest form, unless the path has a lower one, and about 4.7 Å on the way, or 0.3 Å more in the larger cell). It leaves out the energy to form the defect, and any trapping at others.", "method": "Plane-wave PAW DFT in our DFT code, on the host's r²SCAN lattice, with the supercell fixed and all atoms free. Forms were relaxed from many starts and joined by climbing-image elastic bands, in r²SCAN at 420 eV, in 80 sites with one mean-value k-point. The search then went on from its low forms and hops in 320 sites with the Γ point. In all it took 142 relaxations and 123 bands in r²SCAN. r²SCAN's barrier is from single points on the deciding structures, at 520 eV with one mean-value k-point. HSE06's adds to each of those the change from r²SCAN to HSE06 in the 80-site cell, where both relaxed the forms and the bands. HSE06 had no search of its own. The barrier has no spin polarisation. Single points at 420 eV, with the searches' k-points, then tested the lowest form and the highest saddle against r²SCAN's triplet and, if that lay under 2.5 eV above, against a start with opposite spins. Warnings about magnetism can come from those. A charged cell has a uniform background, and no correction, which would nearly cancel in a barrier. There is no zero-point, thermal, spin–orbit or added dispersion term.", "known_errors": "Against measured barriers of interstitials, r²SCAN missed 13 in covalent semiconductors, mostly silicon, by 0.11 eV on average (at worst 0.75 too low); 5 of H, Li and He in TiO₂, SnO₂ and In₂O₃ by 0.42 eV on average (at worst 1.15 too low); and 10 loosely measured ones, most in nitrides, by 0.43 eV on average (at worst 1.15 too low). HSE06 did about as well. None was of a halogen or in HfO₂, ZrO₂ or Al₂O₃, and a measured barrier can include trapping or be along a harder direction. The search can miss a lower form or path. A second one, with other random starts and twice the effort, moved 3 of 97 barriers by over 0.1 eV. VASP, on the same structures, came within 0.02 eV of 18 r²SCAN barriers of closed-shell defects in hosts with a gap, on average, and 0.11 at worst.", "migration_barrier_eV": {"r2SCAN": 0.83, "HSE06": 0.81}, "r2SCAN_barrier_is_for_travel": "along [1 1 1]", "directions": {"about": "These are r²SCAN's as relaxed, and those by extent count from form A. Directions and planes are in the conventional cell, and stand for their equivalents, which together may span more dimensions than one path does. All but the lowest had a lighter search, and so are upper bounds.", "r2SCAN_barriers_by_extent_of_travel_eV": {"along [1 1 1]": 0.83, "in all three dimensions": 1.47}}, "path": {"about": "Structures and energies here are r²SCAN's as relaxed, before the final single points, and energies count from form A. A letter stands for all of a form's copies by symmetry, and a hop may be taken either way. Up to five of the lowest forms are listed, with those on the path. Other atoms than those named may lie well off their sites.", "forms": {"A": {"r2SCAN_energy_eV": 0.0, "is": "As between the sites, with a displaced Al atom 2.7 Å from it. Nearest to the guest are 3 O at 1.72 to 1.92 Å."}, "B": {"r2SCAN_energy_eV": 0.17, "is": "As 0.6 Å from a site of Al, with a displaced Al atom 2.3 Å from it. Nearest to the guest are 3 O at 1.75 to 1.76 Å."}, "C": {"r2SCAN_energy_eV": 0.25, "is": "As between the sites, with a displaced Al atom 2.9 Å from it. Nearest to the guest are 3 O at 1.73 to 1.86 Å."}, "D": {"r2SCAN_energy_eV": 0.33, "is": "As between the sites, with a displaced Al atom 2.9 Å from it. Nearest to the guest are 3 O at 1.73 to 1.90 Å."}, "E": {"r2SCAN_energy_eV": 0.35, "is": "As between the sites. Nearest to the guest are 2 O at 1.76 to 1.78 Å and 1 O at 1.99 Å."}, "F": {"r2SCAN_energy_eV": 0.53, "is": "As between the sites. Nearest to the guest are 3 O at 1.74 to 1.88 Å."}, "G": {"r2SCAN_energy_eV": 0.56, "is": "As between the sites. Nearest to the guest are 4 O at 1.87 to 1.88 Å."}, "H": {"r2SCAN_energy_eV": 0.64, "is": "As between the sites. Nearest to the guest are 3 O at 1.74 to 1.85 Å."}}, "hops": [{"hop": 1, "between": ["A", "E"], "largest_moves": "Al by 1.1 Å and As by 0.6 Å", "r2SCAN_energies_along_it_eV": [0.0, 0.18, 0.59, 0.44, 0.35]}, {"hop": 2, "between": ["F", "A"], "largest_moves": "As by 1.1 Å and Al by 1.0 Å", "r2SCAN_energies_along_it_eV": [0.53, 0.67, 0.76, 0.53, 0.0]}, {"hop": 3, "between": ["H", "F"], "largest_moves": "Al by 0.5 Å and O by 0.5 Å", "r2SCAN_energies_along_it_eV": [0.64, 0.67, 0.63, 0.58, 0.53]}, {"hop": 4, "between": ["H", "G"], "largest_moves": "As by 0.9 Å", "r2SCAN_energies_along_it_eV": [0.64, 0.72, 0.74, 0.83, 0.56], "is_the_highest": true}], "a_sequence_of_hops_that_repeats": [1, 1, 2, 3, 4, 4, 3, 2], "at_the_highest_saddle": "Nearest to the guest are 3 O at 1.81 to 1.86 Å."}, "r2SCAN_as_relaxed_by_sites_in_the_supercell_eV": {"80": 0.98, "320": 0.83, "80, for the larger cell's form and saddle": 0.98}, "structures": {"about": "The cells are the host's r²SCAN ones. The atoms are those within 4.5 Å of the guest, in Å from it, as r²SCAN relaxed them. The saddle needn't lie beside the lowest form.", "space_group": "Ia-3d (230)", "conventional_cell_ang": [[12.009, 0.0, 0.0], [0.0, 12.009, 0.0], [0.0, 0.0, 12.009]], "supercell_ang": [[12.009, 12.009, 0.0], [12.009, -12.009, 0.0], [-12.009, 0.0, -12.009]], "lowest_form": ["As 0.00 0.00 0.00", "O 1.69 -0.21 0.19", "O -0.44 -0.51 -1.70", "O -0.54 1.70 -0.72", "O -0.45 -2.17 0.76", "Al -1.11 -1.05 2.06", "Al 0.08 1.22 -2.37", "O 0.16 0.05 2.67", "O -2.32 0.10 1.44", "Y -2.70 0.48 -1.01", "Al 2.04 0.45 2.11", "O 1.31 2.17 1.59", "Al -1.06 -2.74 -1.01", "Y -1.11 1.96 2.18", "O 1.78 1.19 -2.31", "O -2.75 -1.92 -0.67", "Y 2.08 -2.68 0.49", "O 0.74 -3.11 -1.36", "Y 3.49 0.47 -1.05", "O 2.57 -1.35 2.35", "Al -1.06 3.55 -0.99", "Al 1.94 3.42 0.46", "O 3.19 -1.95 -1.39", "Al 1.96 -2.52 -2.52", "O 3.75 0.81 1.40", "O -0.50 2.91 -2.88", "O 1.40 -1.30 -3.67", "O -1.59 3.75 0.79", "O -2.29 0.80 -3.37", "O 0.77 4.04 -0.73", "O -2.82 2.85 -1.36", "O -1.67 -2.22 3.22", "O -1.59 -2.89 -2.80", "O 3.21 2.86 -0.63", "O 0.10 0.85 -4.27", "Y -1.09 -1.12 -4.13"], "highest_saddle": ["As 0.00 0.00 0.00", "O 1.36 1.03 -0.61", "O -0.61 1.51 0.85", "O 0.05 -0.87 -1.64", "O 1.44 -0.02 1.85", "O -2.10 0.49 -1.24", "Y -0.37 -1.88 1.81", "Al 1.34 0.22 -2.26", "Al 1.24 1.92 1.50", "Al -1.95 1.97 -0.28", "O -2.03 -1.94 0.08", "O 1.48 -2.46 0.63", "Al -1.85 -1.36 -1.85", "Al 2.64 -1.24 1.23", "O -2.12 -0.64 2.47", "O 0.56 1.48 -3.09", "O -1.21 3.01 -1.44", "Y 1.25 -2.85 -1.79", "O 2.51 -0.99 -2.48", "Al -3.25 -1.26 1.22", "O 0.90 3.54 0.67", "Y -1.89 1.74 2.82", "O 3.77 -0.63 0.02", "O 0.58 2.12 3.14", "Y 1.15 3.29 -1.78", "O -1.21 -3.09 -2.13", "O -1.51 -0.68 -3.60", "O -3.09 2.39 0.93", "O 3.01 2.27 1.57", "Y -1.81 1.73 -3.30", "O 0.00 -1.67 3.91", "O -0.61 -3.98 1.65", "O -4.39 -0.05 0.61"]}, "warnings_in_any_run_including_those_set_aside": {"cutoff_below_recommended": "The cutoff of 420 eV is below the recommended 500 eV.", "changed_orbitals": "An atom's p, d or f electrons moved to other orbitals or atoms between two SCF runs.", "neb_end_point": "The first end point is at least 0.173 eV higher than another geometry on the same side of the energy maximum, so the barrier from this end point is underestimated."}, "run_times": ["a first look at one charge, with several r²SCAN relaxations side by side, in our DFT code (81 atoms): 129 s on 16 vCPUs (AMD EPYC).", "a stretch of the search, which is many r²SCAN relaxations and elastic bands, in our DFT code, 3 runs (81 to 321 atoms): 406 to 6,056 s each on 16 vCPUs (AMD EPYC).", "r²SCAN single point, in our DFT code, 2 runs (81 atoms): 14 s each on 16 vCPUs (AMD EPYC).", "r²SCAN single point, at the higher cutoff and on the finer mesh, in our DFT code, 5 runs (321 atoms): 78 to 98 s each on 16 vCPUs (AMD EPYC).", "relaxations in r²SCAN and then in HSE06, in our DFT code, 2 runs (81 atoms): 44 to 47 s each on 16 vCPUs (AMD EPYC).", "elastic bands in r²SCAN and then in HSE06, with their ends' relaxations, in our DFT code, 3 runs (81 atoms): 219 to 291 s each on 16 vCPUs (AMD EPYC).", "HSE06 single point, in our DFT code (81 atoms): 27 s on 16 vCPUs (AMD EPYC).", "r²SCAN single points that test a closed shell against spin-polarised states, in our DFT code, 3 runs (81 to 321 atoms): 40 to 205 s each on 16 vCPUs (AMD EPYC, Intel Xeon)."]}